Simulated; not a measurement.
{"formula": "ScCoNiP2", "space_group": "I-4m2", "property": "magnetocrystalline anisotropy and orbital moments", "method": {"name": "r²SCAN with spin–orbit coupling, in the projected form, by second variation, summed by tetrahedra", "program": "dft", "known_error": "On 20 ferromagnetic metals in our tests, given their measured structures and orders, it had the measured easy direction for 16 and the anisotropy constant within a factor of two for 10, but another order can reverse its sign. r²SCAN has no unique form for spins that can tilt. On 60 random magnets with small cells, in the DFT code but with smearing, older PAW data and coarser k-meshes, the spin–orbit part in its multicollinear form, which we trust less, differed from the projected form's by a median of 21%, and had the other sign for 6. In the projected form, second variation came within 10% of self-consistent runs for 56 of the 58 of those that had both."}, "notes": ["The anisotropy is for 0 K, and includes the dipolar energy. We haven't tested the orbital moments against measurements.", "The remaining notes are on the crystal's structure and ground state.", "r²SCAN puts the magnetic metals Cr, Fe and Co too low in energy beside many of their compounds, so one that has been made can seem unstable, most of all where that element is among its competing phases.", "r²SCAN can give a metal moments that are too large, or that the real one lacks, and can choose the wrong order."], "structure": {"cell": {"a": 3.697, "c": 9.349}, "sites": [["Sc", "2a", 0, 0, 0], ["Co", "2c", 0, 0.5, 0.25], ["Ni", "2d", 0, 0.5, 0.75], ["P", "4e", 0, 0, 0.3819]], "relaxed_in": "r²SCAN", "starting_structure": "a calculated one from the Alexandria database"}, "values": {"anisotropy_constant_MJ_per_m3": -0.053, "anisotropy_energy_meV_per_magnetic_atom": -0.021, "easy_plane_at_right_angles_to": "c", "direction_is_clear_of_the_k_point_error": false, "orbital_moments_μB": {"spins along c": {"Co": 0.041, "Ni": 0.017}, "spins along a": {"Co": 0.033, "Ni": 0.008}}}, "ground_state": {"method": "r²SCAN", "program": "dft", "energy_above_hull_meV_per_atom": 35, "magnetic_order": "antiferromagnetic"}, "notes_on_the_results": {"notes": ["In the calculated order, spins are parallel out to 5.23 Å, and opposed in all of the Co–Co pairs at 5.36 Å and in none at 7.39 Å. The real crystal's pattern can be another.", "Spin–orbit coupling is added to the collinear state by second variation. In r²SCAN the spin moments within atomic spheres are Co ±0.95, Ni ±0.32 μB. The magnetic atoms are taken to be those of Co.", "The spins come out lying in the plane at right angles to c. Along c they cost 0.021 meV per magnetic atom more, so K = −0.053 MJ/m³, to within about 0.108 from the k-points and how they are summed. K is too near its error, so which direction is easier isn't settled.", "In meV per magnetic atom, the energy along a less that along c is made of +0.078 from spin–orbit coupling in second variation with smearing, −0.086 from removing the smearing and −0.013 from the dipolar fields between the atoms (without a sample's shape). Half the change in each element's spin–orbit energy is Sc +0.000, Co +0.024, Ni +0.058, P −0.003. That splits what two elements cause together equally between them, and would add up to the first part if second order were exact. The shares leave out what removing the smearing adds, so they are at best a rough guide to which element causes the anisotropy.", "Orbital moments are means over a site's atoms, projected on orthogonalised (Löwdin) atomic orbitals, in second variation, and positive where parallel to the atom's spin.", "The dipolar part is summed over the spin density of the run without spin–orbit coupling. It leaves out each atom's field on itself, taking an atom to be all the points that lie nearest to it.", "In its projected form, r²SCAN sees the spin density only along the direction that is being tested, so a tilt of the spins away from that direction has no exchange field.", "The finest k-mesh has 7,776 points. The directions' energies are summed on it by tetrahedra, which have no smearing but converge more slowly with the k-mesh. The density, the spin and orbital moments and the elements' shares have a Gaussian smearing of 0.1 eV. The PAW data and the cutoff, of 561 eV, are the defaults of the DFT code."]}, "run_times": {"this_property": ["r²SCAN single point (10 atoms, 288 k-points, spin-polarised): 40 s on 4 vCPUs (Intel Xeon).", "NumPy and SciPy, dipolar sum over the spin density: 8 s on 4 vCPUs (Intel Xeon).", "r²SCAN single point with force-theorem magnetic anisotropy, continued from the converged state, 2 runs (10 atoms, 288 k-points, spin-polarised): 7.4 min (2,304-point k-mesh for the non-self-consistent bands) and 16 min (7,776-point k-mesh for the non-self-consistent bands) on 4 vCPUs (Intel Xeon).", "Together these used 96 vCPU-minutes."]}}